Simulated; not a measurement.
{"formula": "Rb4MgCl6", "space_group": "R-3c", "property": "band gap", "method": {"name": "HSE06, without phonons or spin–orbit coupling, but for the values that name the coupling", "program": "dft"}, "notes": ["Coordinates of k are in the reciprocal axes of the conventional cell."], "values": {"band_gap_eV": 6.24, "gap_type": "indirect, but nearly direct", "valence_top_at": "zone-boundary point k = (0, 0.5, 1)", "conduction_bottom_at": "Γ", "least_direct_gap_eV": 6.26, "least_direct_gap_at": "Γ", "band_gap_with_spin_orbit_eV": 6.22}, "structure": {"cell": {"a": 12.202, "c": 15.452}, "sites": [["Rb", "6a", 0, 0, 0.25], ["Rb", "18e", 0.3688, 0, 0.25], ["Mg", "6b", 0, 0, 0], ["Cl", "36f", 0.0245, 0.1813, 0.405]], "relaxed_in": "r²SCAN+rVV10", "starting_structure": "a calculated one from the Alexandria database"}, "ground_state": {"method": "r²SCAN+rVV10", "program": "dft", "energy_above_hull_meV_per_atom": 0, "band_gap_eV": 5.44, "magnetic_order": "none"}, "notes_on_the_results": {"notes": ["The gap with spin–orbit coupling is HSE06's, less the 0.02 eV that the coupling takes from the gap in r²SCAN on this structure."], "on_the_method": {"known_error": "In our tests on 19 halides to which it gave over 6 eV, HSE06 was 2 eV narrower than the measured gap on average."}}, "run_times": {"this_property": ["HSE06 single point with band energies (22 atoms, 3×3×3 k-mesh, bands at 4 k-points): 38 s on 32 vCPUs (AMD EPYC).", "r²SCAN single point, 2 runs (22 atoms): 20 s (3×3×3 k-mesh) and 24 s (54 k-points) on 4 vCPUs (Intel Xeon).", "r²SCAN single point with band energies (22 atoms, 3×3×3 k-mesh, bands at 28 k-points): 7 s on 16 vCPUs (AMD EPYC 9R45).", "r²SCAN single point with band energies (22 atoms, 3×3×3 k-mesh, bands at 20 k-points): 19 s on 4 vCPUs (Intel Xeon 6975P-C).", "r²SCAN+SOC single point with band energies (22 atoms, 3×3×3 k-mesh, with a search for the band edges over many further k-points): 23 s on 16 vCPUs (Intel Xeon).", "Together these used 32 vCPU-minutes.", "Of these, the runs added for a study of the band edges with spin–orbit coupling (methods run: r²SCAN, r²SCAN+SOC) used 12 vCPU-minutes.", "A calculation may also rest on runs that weren't added for it."]}}